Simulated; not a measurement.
{"formula": "BaSr5Mg6", "space_group": "Cmmm", "property": "electric field gradients and quadrupole couplings", "method": {"name": "r²SCAN", "program": "dft", "known_error": "In our tests on 74 crystals, 83 quadrupole couplings of various elements lay typically 10% from the measured ones, and within 25% four times in five, though small ones can be far off."}, "notes": ["The gradients are for atoms at rest. Vzz is the tensor's principal value of largest size. A coupling is the size of eQVzz/h, for the isotope's tabulated quadrupole moment Q (Stone, IAEA, INDC(NDS)-0833, 2021). A site's number counts its element's sites in the structure's order."], "caution": "Some of these results are doubtful; see the notes after them.", "values": {"sites": {"Ba": {"Vzz_1e21_V_per_m2": null}, "Sr1": {"Vzz_1e21_V_per_m2": null}, "Sr2": {"Vzz_1e21_V_per_m2": -0.3, "asymmetry": 0.32, "isotope": "87Sr", "quadrupole_coupling_size_MHz": 2.22, "highest_NQR_line_MHz": 0.367}, "Sr3": {"Vzz_1e21_V_per_m2": null}, "Mg1": {"Vzz_1e21_V_per_m2": 0.16, "asymmetry": 0.39, "Vzz_axis": "along a", "isotope": "25Mg", "quadrupole_coupling_size_MHz": 0.767, "highest_NQR_line_MHz": 0.224}, "Mg2": {"Vzz_1e21_V_per_m2": 0.13, "asymmetry": 0.6, "Vzz_axis": "along its bonds to Ba and Sr", "isotope": "25Mg", "quadrupole_coupling_size_MHz": 0.621, "highest_NQR_line_MHz": 0.175}}}, "structure": {"cell": {"a": 5.98, "b": 17.928, "c": 8.449}, "sites": [["Ba", "2a", 0, 0, 0], ["Sr", "2d", 0, 0, 0.5], ["Sr", "4i", 0, 0.3332, 0], ["Sr", "4j", 0, 0.3351, 0.5], ["Mg", "4l", 0, 0.5, 0.256], ["Mg", "8n", 0, 0.1698, 0.2555]], "relaxed_in": "r²SCAN", "starting_structure": "a calculated one from the Alexandria database"}, "ground_state": {"method": "r²SCAN", "program": "dft", "energy_above_hull_meV_per_atom": 42, "magnetic_order": "none"}, "notes_on_the_results": {"notes": ["In 10²¹ V/m², Vzz comes out as −0.22 (asymmetry 0.43) at Ba, +0.71 (asymmetry 0.09) at Sr1 and +0.31 (asymmetry 0.15) at Sr3. That isn't given as a value, since it changes much with the k-points.", "At Mg1, a coarser mesh of k-points changes the gradient by 12%.", "At Mg2, a coarser mesh of k-points changes the gradient by 14%.", "At Sr2, a coarser mesh of k-points may change the gradient by up to a quarter, or by 0.04 × 10²¹ V/m² where it is small."]}, "run_times": {"this_property": ["r²SCAN single point with electric field gradients, 2 runs (12 atoms): 9 s (192 k-points) and 15 s (432 k-points) on 16 vCPUs (AMD EPYC)."]}}